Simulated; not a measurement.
{"formula": "CdGa4As4Se", "space_group": "R3m", "property": "electric field gradients and quadrupole couplings", "method": {"name": "r²SCAN", "program": "dft", "known_error": "In our tests on 74 crystals, 83 quadrupole couplings of various elements lay typically 10% from the measured ones, and within 25% four times in five, though small ones can be far off."}, "notes": ["The gradients are for atoms at rest. Vzz is the tensor's principal value of largest size. A coupling is the size of eQVzz/h, for the isotope's tabulated quadrupole moment Q (Stone, IAEA, INDC(NDS)-0833, 2021). A site's number counts its element's sites in the structure's order."], "structure": {"cell": {"a": 4.042, "c": 50.446}, "sites": [["Cd", "3a", 0, 0, 0], ["Ga", "3a", 0, 0, 0.1964], ["Ga", "3a", 0, 0, 0.4004], ["Ga", "3a", 0, 0, 0.5941], ["Ga", "3a", 0, 0, 0.7984], ["As", "3a", 0, 0, 0.0513], ["As", "3a", 0, 0, 0.2453], ["As", "3a", 0, 0, 0.4493], ["As", "3a", 0, 0, 0.8473], ["Se", "3a", 0, 0, 0.6422]], "relaxed_in": "r²SCAN", "starting_structure": "a calculated one from the Materials Project"}, "values": {"sites": {"Cd": {"Vzz_1e21_V_per_m2": -9.91, "asymmetry": 0.0}, "Ga1": {"Vzz_1e21_V_per_m2": 0.55, "asymmetry": 0.0, "isotope": "69Ga", "quadrupole_coupling_size_MHz": 2.26, "highest_NQR_line_MHz": 1.13}, "Ga2": {"Vzz_1e21_V_per_m2": 0.63, "asymmetry": 0.0, "isotope": "69Ga", "quadrupole_coupling_size_MHz": 2.62, "highest_NQR_line_MHz": 1.31}, "Ga3": {"Vzz_1e21_V_per_m2": 3.14, "asymmetry": 0.0, "isotope": "69Ga", "quadrupole_coupling_size_MHz": 13.0, "highest_NQR_line_MHz": 6.5}, "Ga4": {"Vzz_1e21_V_per_m2": 0.71, "asymmetry": 0.0, "isotope": "69Ga", "quadrupole_coupling_size_MHz": 2.96, "highest_NQR_line_MHz": 1.48}, "As1": {"Vzz_1e21_V_per_m2": -1.79, "asymmetry": 0.0, "Vzz_axis": "along c (towards a neighbouring Cd)", "isotope": "75As", "quadrupole_coupling_size_MHz": 13.5, "highest_NQR_line_MHz": 6.74}, "As2": {"Vzz_1e21_V_per_m2": -2.05, "asymmetry": 0.0, "Vzz_axis": "along c (towards a neighbouring Ga)", "isotope": "75As", "quadrupole_coupling_size_MHz": 15.4, "highest_NQR_line_MHz": 7.71}, "As3": {"Vzz_1e21_V_per_m2": -2.04, "asymmetry": 0.0, "Vzz_axis": "along c (towards a neighbouring Ga)", "isotope": "75As", "quadrupole_coupling_size_MHz": 15.3, "highest_NQR_line_MHz": 7.67}, "As4": {"Vzz_1e21_V_per_m2": -2.0, "asymmetry": 0.0, "Vzz_axis": "along c (towards a neighbouring Ga)", "isotope": "75As", "quadrupole_coupling_size_MHz": 15.0, "highest_NQR_line_MHz": 7.52}, "Se": {"Vzz_1e21_V_per_m2": 17.1, "asymmetry": 0.0}}}, "ground_state": {"method": "r²SCAN", "program": "dft", "energy_above_hull_meV_per_atom": 24, "magnetic_order": "none"}, "notes_on_the_results": {"notes": ["By Löwdin's projections, As2's p orbital along the axis of Vzz holds 1.22 electrons, and the two across it 1.21 each on average; As3's p orbital along the axis of Vzz holds 1.23 electrons, and the two across it 1.20 each on average; As4's p orbital along the axis of Vzz holds 1.22 electrons, and the two across it 1.20 each on average. These counts move charge from anions to cations, so they compare only between sites with like neighbours, and to about 0.03 electron. So small an imbalance says little about the gradient.", "The remaining notes are on the crystal's structure and ground state.", "At its size, the gap in r²SCAN is typically 20 to 40% too narrow, by our tests, and can be under half the real one."]}, "run_times": {"this_property": ["r²SCAN single point with electric field gradients (10 atoms, 196 k-points): 11 s on 4 vCPUs (AMD EPYC).", "r²SCAN single point (10 atoms, 196 k-points): 31 s on 4 vCPUs (Intel Xeon).", "Together these used 2.8 vCPU-minutes."]}}